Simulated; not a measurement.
{"formula": "Ge4SeS3", "space_group": "Pm", "property": "point defect", "of": {"defect": "S vacancy", "site_is_one_of": [["S", "1a", 0.2169, 0, 0.5641], ["S", "1b", 0.1998, 0.5, 0.3031], ["S", "1b", 0.6994, 0.5, 0.0768]]}, "method": {"name": "r²SCAN+rVV10 supercell at one k-point, searched from several starting structures in PBEsol, corrected for its size, and set against HSE06's band edges", "program": "VASP 6.6.1, with our DFT code for the band edges and the permittivity, and pydefect 0.10.1 for the correction", "known_error": "Seven anion vacancies' levels were 0.6 eV from measured ones on average; formation energies were 0.5 eV off for Schottky and Frenkel pairs, nearly all in halides, and a like calculation of neutral oxygen vacancies was 0.8 eV off."}, "notes": ["Charges from +2 to −2 were calculated, in a supercell of 48 atoms whose images lie 9.9 Å apart. There, at one mean-value k-point, away from Γ, VASP relaxed 15 defect structures with PBEsol, and then, with r²SCAN+rVV10, the best at each charge that the defect held. A relaxation stops, often at its first step in the second functional, once it is predicted to gain under 4 meV more in the first or 8 meV in the second, and that gain is counted. One that runs out of steps may have up to 50 meV left. The size correction (after Kumagai and Oba) uses a static permittivity taken as 7 to 37 by axis. In our DFT code's perturbation theory with r²SCAN a polar vibration is imaginary, at 26i cm⁻¹, so the crystal has no static permittivity of its own, and that vibration is taken as real and very soft."], "caution": "Some of these results are doubtful; see the notes after them.", "structure": {"cell": {"a": 4.626, "b": 3.655, "c": 10.96, "beta": 90.07}, "sites": [["Ge", "1a", 0, 0, 0], ["Ge", "1a", 0.4955, 0, 0.3824], ["Ge", "1b", -0.0785, 0.5, 0.4843], ["Ge", "1b", 0.4126, 0.5, 0.8984], ["Se", "1a", 0.7201, 0, 0.8028], ["S", "1a", 0.2169, 0, 0.5641], ["S", "1b", 0.1998, 0.5, 0.3031], ["S", "1b", 0.6994, 0.5, 0.0768]], "relaxed_in": "r²SCAN+rVV10", "starting_structure": "a calculated one from the Open Quantum Materials Database"}, "values": {"stable_charges": null, "transition_levels": null, "formation_energy_with_fermi_level_at_valence_band_top_eV": null, "formation_energy_with_fermi_level_in_mid_gap_eV": null}, "ground_state": {"method": "r²SCAN+rVV10", "program": "our DFT code", "energy_above_hull_meV_per_atom": 74, "magnetic_order": "none"}, "notes_on_the_results": {"notes": ["By its imaginary polar vibration the perfect crystal would distort at 0 K, and these numbers are for the undistorted form.", "The band edges are HSE06's, by our DFT code, 1.1 eV apart. Aligned by the mean electrostatic potential, HSE06's valence-band top lies 0.10 eV below r²SCAN+rVV10's, and its conduction-band bottom 0.21 eV above r²SCAN+rVV10's, whose gap is 0.77 eV with the supercell's settings. Unless it is said below, a deep level stays put while those edges move, so its depth changes by that edge's shift.", "The defect's levels aren't settled, since at a charge of +1, 0, −1 and −2 the whole cell rearranged.", "The study goes on without counting those runs of the defect, so none of the numbers below is settled. That leaves no calculated state at a charge of −1 and −2, though one there may be stable. It may lie far lower, so any formation energy below may be far too high, and any charge beyond those that were calculated is a guess. Started from the distortion around one of the defect's states, the perfect supercell falls by 0.81 eV in PBEsol, and each state's energy may hold a gain of that kind. The states that are counted give no level in the gap.", "At a charge of 0, its 3 nearest Ge (at first 2.37 to 2.44 Å away) move by up to 0.3 Å outwards and 0.6 Å inwards.", "Formation energy, not settled: 1.46 eV with the Fermi level in mid-gap (1.46 eV at the valence-band top and 1.46 eV at the conduction-band bottom), under the conditions of growth that favour the defect most, with a chemical potential, counted from the element at 0 K, of −0.60 eV for S, in equilibrium with elemental Ge and solid GeS₂ from the Materials Project. These energies put the crystal 74 meV per atom above its competing phases of other formulas, so it is taken as level with them, which narrows the chemical potentials' range or fixes them.", "At a charge of +1, 0, −1 and −2 at least one starting structure didn't settle, or rearranged the whole cell, and is left out. It didn't settle on every site, so a lower one may have been missed.", "These further numbers aren't settled. States at a charge of +1, 0, −1 and −2 aren't counted, since the whole cell rearranged. If they are counted, then by r²SCAN+rVV10's own states, at +2, +1, 0, −1 and −2, (+1/0) lies 0.27 eV above the valence-band top, (0/−1) lies 0.49 eV below the conduction-band bottom and (−1/−2) lies 0.19 eV below the conduction-band bottom. The formation energy in mid-gap is then 0.86 eV, under the conditions of growth that favour the defect most.", "The remaining notes are on the crystal's structure and ground state.", "The crystal's relaxation moved far from the starting structure.", "At its size, the gap in r²SCAN+rVV10 is typically 20 to 40% too narrow, by our tests, and can be under half the real one."]}, "run_times": {"this_property": ["Our DFT code, r²SCAN single point, 2 runs (8 atoms): 6 s (60 k-points) and 19 s (192 k-points) on 4 vCPUs.", "Our DFT code, r²SCAN single point with band energies (8 atoms, 120 k-points, bands at 219 k-points): 14 s on 16 vCPUs (AMD EPYC).", "Our DFT code, r²SCAN single point with band energies, 3 runs (8 atoms, 120 k-points): from 9 s (bands at 10 k-points) to 14 s (bands at 49 k-points) on 4 vCPUs (AMD EPYC), summing to 34 s.", "Our DFT code, HSE06 single point with band energies (8 atoms, 96 k-points, bands at 7 k-points): 2.5 min on 16 vCPUs (AMD EPYC).", "Our DFT code, r²SCAN single point with band energies (8 atoms, 120 k-points, bands at 4 k-points): 13 s on 4 vCPUs (AMD EPYC).", "Our DFT code, r²SCAN DFPT Γ-point phonons, permittivity and Born charges with their ground state (8 atoms, 120 k-points, 280-point k-mesh for the density and further k-points of its own for the field's response): 1.7 min on 16 vCPUs (AMD EPYC).", "Our DFT code, r²SCAN DFPT Γ-point phonons with their ground state (8 atoms, 480 k-points): 91 s on 16 vCPUs (AMD EPYC).", "pydefect, finite-size charge corrections, 16 runs: 2 to 3 s each on 4 vCPUs (AMD EPYC), summing to 38 s.", "Its runs, timed or not, include those on the perfect crystal, and any on an element, but not those behind its hull of competing phases."]}}